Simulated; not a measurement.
{"formula": "Sc2Mn3Ru", "space_group": "C2/m", "property": "magnetocrystalline anisotropy and orbital moments", "method": {"name": "r²SCAN with spin–orbit coupling, in the projected form, by second variation, summed by tetrahedra, without the spins' canting", "program": "dft", "known_error": "On 20 ferromagnetic metals in our tests, given their measured structures and orders, it had the measured easy direction for 16 and the anisotropy constant within a factor of two for 10, but another order can reverse its sign. r²SCAN has no unique form for spins that can tilt. On 60 random magnets with small cells, in the DFT code but with smearing, older PAW data and coarser k-meshes, the spin–orbit part in its multicollinear form, which we trust less, differed from the projected form's by a median of 21%, and had the other sign for 6."}, "notes": ["The anisotropy field is 2K/M, the magnetic hardness is √(K/μ₀M²), and the bound on the energy product is for a coercivity as large as that field.", "The anisotropy is for 0 K, and includes the dipolar energy. We haven't tested the orbital moments against measurements.", "The remaining notes are on the crystal's structure and ground state.", "r²SCAN can give a metal moments that are too large, or that the real one lacks, and can choose the wrong order.", "r²SCAN's large moments on Mn made several metals' volumes over 5% too large in our tests."], "structure": {"cell": {"a": 8.57, "b": 5.281, "c": 5.224, "beta": 124.06}, "sites": [["Sc", "4i", 0.3722, 0, 0.6222], ["Mn", "2a", 0, 0, 0], ["Mn", "4e", 0.25, 0.25, 0], ["Ru", "2c", 0, 0, 0.5]], "relaxed_in": "r²SCAN", "starting_structure": "a calculated one from the Alexandria database"}, "values": {"anisotropy_constant_MJ_per_m3": 0.62, "anisotropy_energy_meV_per_magnetic_atom": 0.13, "easy_axis": "b", "hard_axis": "[1 0 −0.82]", "direction_is_clear_of_the_k_point_error": true, "anisotropy_field_T": 5.2, "magnetic_hardness_parameter": 2.96, "bound_on_the_energy_product_kJ_per_m3": 18, "spin_magnetisation_T": 0.3, "orbital_moments_μB": {"spins along b": {"Mn1": 0.009, "Mn2": 0.01}, "spins along [0.50 0 1]": {"Mn1": 0.008, "Mn2": 0.005}}}, "ground_state": {"method": "r²SCAN", "program": "dft", "energy_above_hull_meV_per_atom": null, "magnetic_order": "ferrimagnetic"}, "notes_on_the_results": {"notes": ["In the calculated order, spins are opposed in all of the Mn1–Mn2 pairs at 2.52 Å and in none of the Mn2–Mn2 pairs at 2.64 Å. An element's sites are numbered as they come in the structure. The real crystal's pattern can be another.", "Spin–orbit coupling is added to the collinear state by second variation. In r²SCAN the spin moments within atomic spheres are Sc −0.22, Mn1 −3.42, Mn2 3.25, Ru 0.11 μB.", "The easiest direction is b. Spins along [0.50 0 1] cost 0.126 meV per magnetic atom more, and along [1 0 −0.82], the hardest, 0.206. The barrier between the first two is K = 0.62 MJ/m³, to within about 0.02 from the k-points and how they are summed.", "In meV per magnetic atom, the energy along [0.50 0 1] less that along b is made of +0.096 from spin–orbit coupling in second variation with smearing, +0.006 from removing the smearing and +0.025 from the dipolar fields between the atoms (without a sample's shape). Half the change in each element's spin–orbit energy is Sc −0.007, Mn +0.055, Ru +0.045. That splits what two elements cause together equally between them, and would add up to the first part if second order were exact.", "Orbital moments are means over a site's atoms, projected on orthogonalised (Löwdin) atomic orbitals, in second variation, and positive where parallel to the atom's spin.", "The dipolar part is summed over the spin density of the run without spin–orbit coupling. It leaves out each atom's field on itself, taking an atom to be all the points that lie nearest to it. With touching spheres as the atoms, it would be +0.022 meV per magnetic atom, in place of +0.025.", "In its projected form, r²SCAN sees the spin density only along the direction that is being tested, so a tilt of the spins away from that direction has no exchange field. Symmetry lets the spins cant when they lie along some of these directions. The projected form leaves out the energy of that canting, which can exceed the whole anisotropy, and reverse its sign.", "The finest k-mesh has 3,136 points. The directions' energies are summed on it by tetrahedra, which have no smearing but converge more slowly with the k-mesh. The density, the spin and orbital moments and the elements' shares have a Gaussian smearing of 0.1 eV. The PAW data and the cutoff, of 528 eV, are the defaults of the DFT code.", "The remaining notes are on the crystal's structure and ground state.", "The energy above the hull isn't given."]}, "run_times": {"this_property": ["r²SCAN single point (6 atoms, 392 k-points, spin-polarised): 20 s on 4 vCPUs (Intel Xeon).", "NumPy and SciPy, dipolar sum over the spin density: 2 s on 4 vCPUs (Intel Xeon).", "r²SCAN single point with force-theorem magnetic anisotropy, continued from the converged state (6 atoms, 392 k-points, 3,136-point k-mesh for the non-self-consistent bands, spin-polarised): 3.5 min on 4 vCPUs (Intel Xeon).", "Together these used 15 vCPU-minutes."]}}